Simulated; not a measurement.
{"material": "amorphous B₆₄Si₁₉Al₁₇ oxynitride with 5% N", "nominal_atomic_percent": {"Al": 6.65, "B": 25.04, "N": 3.04, "O": 57.83, "Si": 7.43}, "how_its_cells_were_made": "The learned potential PET-MAD-S 1.6 cooled 6 melts of about 100 atoms (starting temperature 3000 to 4100 K) at 83 to 110 K/ps, with its pressure corrected to DFT's, to 45% of their starting temperature, and then to 300 K in a few ps. VASP, in r²SCAN+rVV10 without spin, then relaxed each glass's atoms and volume at 0 K. Springs kept the hot anions from pairing. So fast a quench leaves more disorder than a real glass has, and the composition may really crystallise or unmix.", "cell": "Number 4 of 6. One cell's values scatter about the glass's.", "atoms_in_the_cell": {"Al": 6, "B": 25, "N": 3, "O": 58, "Si": 8}, "structure": {"method": "A learned potential's quench, last relaxed in r²SCAN+rVV10 by our DFT code.", "cubic_cell_side_angstrom": 11.09, "positions_angstrom": {"Al": [[5.32, 5.75, 3.62], [5.55, 2.34, 3.82], [8.73, 8.19, 9.27], [8.62, 0.83, 5.97], [6.45, 10.52, 8.18], [10.55, 3.6, 10.03]], "B": [[7.29, 8.24, 6.9], [7.77, 5.77, 7.9], [0.1, 3.1, 5.18], [8.61, 5.54, 10.19], [1.31, 1.77, 3.53], [8.81, 0.92, 8.75], [4.56, 10.49, 5.92], [3.17, 4.36, 7.38], [0.47, 8.93, 8.47], [2.57, 10.79, 4.46], [0.95, 3.32, 7.55], [1.74, 9.42, 2.59], [6.49, 9.56, 4.75], [1.52, 5.33, 10.99], [10.96, 10.06, 6.14], [6.29, 3.82, 8.53], [8.81, 0.16, 3.11], [7.32, 6.21, 5.43], [7.97, 7.4, 0.56], [7.31, 1.7, 1.88], [2.89, 8.68, 9.47], [4.25, 4.69, 5.23], [11.05, 0.92, 10.05], [10.77, 0.01, 7.7], [6.58, 2.48, 6.32]], "N": [[0.49, 9.98, 7.41], [7.42, 6.83, 6.71], [10.19, 0.58, 8.83]], "O": [[0.66, 8.59, 2.85], [6.62, 5.12, 8.47], [8.95, 4.29, 10.03], [1.92, 2.18, 2.4], [2.18, 3.72, 8.04], [6.07, 3.1, 9.66], [5.3, 10.14, 4.8], [4.34, 1.47, 2.95], [6.61, 1.74, 0.7], [1.61, 0.66, 4.26], [6.98, 2.51, 2.9], [6.81, 6.8, 4.19], [3.22, 9.79, 10.19], [9.25, 7.82, 3.54], [8.42, 6.45, 9.06], [4.8, 5.8, 2.03], [3.27, 10.86, 5.64], [9.82, 10.33, 2.89], [3.98, 3.39, 1.18], [6.05, 3.14, 7.33], [2.34, 5.41, 1.03], [1.9, 9.89, 1.34], [10.96, 3.32, 8.32], [5.06, 4.03, 4.24], [0.25, 2.53, 3.97], [7.26, 7.51, 1.74], [1.63, 8.48, 8.99], [7.2, 9.16, 5.88], [3.83, 7.7, 9.28], [8.22, 8.47, 10.89], [3.53, 3.97, 6.11], [10.31, 0.31, 6.32], [10.73, 9.22, 5.16], [10.83, 2.02, 10.73], [6.06, 0.32, 9.58], [8.76, 4.86, 7.41], [7.4, 8.87, 8.17], [3.22, 0.94, 0.51], [10.11, 3.96, 5.29], [2.61, 9.72, 3.62], [4.33, 6.03, 5.05], [8.0, 0.39, 7.63], [8.37, 6.12, 0.31], [0.99, 0.03, 10.28], [1.99, 5.9, 9.82], [0.94, 2.89, 6.22], [0.35, 4.72, 11.0], [10.35, 8.49, 8.84], [8.38, 0.39, 4.38], [5.08, 10.44, 7.16], [8.23, 1.65, 9.69], [7.03, 9.31, 3.53], [3.84, 5.38, 7.98], [8.32, 0.76, 1.99], [7.64, 4.92, 5.15], [4.45, 5.42, 10.56], [8.08, 2.56, 6.18], [5.98, 1.73, 5.43]], "Si": [[3.91, 5.0, 0.96], [3.41, 1.99, 1.75], [3.54, 6.1, 9.41], [2.33, 10.77, 0.04], [8.74, 4.1, 6.05], [7.67, 7.89, 3.2], [10.39, 9.0, 3.57], [6.66, 1.68, 10.2]]}}, "density": {"method": "The volume that VASP's r²SCAN+rVV10 gave after the learned potential's quench.", "known_error": "It was 4% from the measured density (root mean square) in 45 oxide glasses and dense films.", "g_per_cm3": 1.98}, "thermal_conductivity": {"method": "Calculated by the harmonic theory of Allen and Feldman, in r²SCAN+rVV10 without spin, by our plane-wave PAW DFT code. That relaxed the cell's atoms again at its volume, to 0.003 eV/Å, and found its force constants by perturbation theory, at 500 eV and Γ. They were interpolated to 4×4×4 wavevectors, with the long-ranged forces of the Born charges. A mode's diffusivity sums its couplings to the others by the heat flux, and we gave that sum's delta function a Gaussian's standard deviation of 1.9 meV, which is four spacings of the lower half of the modes. The modes have Bose–Einstein statistics, and the structure is frozen at every temperature. Anharmonicity, the long free paths of sound waves, any electrons' heat and a film's interfaces are left out.", "known_error": "It usually reads low, and it failed its check on films. For about 55 bulk oxide glasses at room temperature, it gave a median 0.8 of the measured value, and 0.65 to 1.1 for eight in ten. About a quarter of those were measured as diffusivities, which we multiplied by our own heat capacities. For 19 oxide and nitride films the median was 0.8 too, but that range was 0.5 to 1.6, and it predicted the changes between one laboratory's films no better than assuming none. In–Zn and In–Ga–Zn oxides read 0.45 to 0.75, and no oxide of Hf or Zr could be checked. Other temperatures are nearly unchecked, and the cold values can be much lower still, as Si₃N₄'s was at 100 K.", "at_300_k_w_per_m_k": 0.648, "along_x_y_and_z_at_300_k_w_per_m_k": [0.519, 0.605, 0.822], "by_temperature_w_per_m_k": {"100 K": 0.323, "150 K": 0.438, "200 K": 0.525, "250 K": 0.594, "300 K": 0.648, "400 K": 0.731, "500 K": 0.788, "600 K": 0.829}}, "dielectric_response": {"method": "Perturbation theory in r²SCAN+rVV10 by our DFT code, on a shifted 2×2×2 mesh, with the ions' part from the harmonic modes at Γ. One soft mode can dominate that part in a cell.", "known_error": "These weren't themselves checked against measurements. In 356 oxide cells both constants were a median 2% above those of a method in VASP, whose static constant erred by about 25% against measured oxides. That one was 1.6 to 1.8 times too high for five of nine films with much La or Zr, and only 0.4 to 0.6 of the four highest measured constants, those of Nb₂O₅, SrTa₂O₆, LaLuO₃ and a bismuth borate.", "electronic_dielectric_constant": 2.18, "static_dielectric_constant": 3.85, "mean_born_charges_e": {"Al": 2.67, "B": 2.14, "N": -1.67, "O": -1.56, "Si": 3.24}}, "run_times": ["r²SCAN+rVV10 relaxation, perturbation theory with a field and Allen–Feldman sums in our DFT code (100 atoms): 351 s on 16 vCPUs (AMD EPYC)."]}